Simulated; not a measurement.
{"material": "amorphous Hf₄₉Al₂₉Zr₂₂ oxynitride with 45% N", "family": "amorphous high-κ oxides", "design": {"base": "Hf", "second": "Zr", "second_percent": 22, "third": "Al", "third_percent": 29, "fourth": null, "fourth_percent": 0, "nitrogen": 45}, "nominal_atomic_percent": {"Al": 11.53, "Hf": 19.49, "N": 27.1, "O": 33.12, "Zr": 8.75}, "method": "One cell of this glass, which learned potentials quenched from the melt and DFT then relaxed. One cell's values scatter about the glass's. Springs kept the hot anions from pairing. So fast a quench leaves more disorder than a real glass has, and the composition may really crystallise or unmix. VASP then calculated the cells in r²SCAN+rVV10 at one k-point, without spin. A cell counts as relaxed if no force is over 0.15 eV/Å. A learned potential proposes how the ions follow a strain or a field, and directions in which it slides are pinned. That can leave one cell's modulus a fifth too high. The moduli are Voigt's averages, an upper bound. Neighbours are counted within 1.32 times the cation's usual distance to its three nearest anions, and their means are over the cations. The mean bond length averages each kind of bond's median. The formation energy is from the elements' crystals and molecules, whose runs had their own cutoff and k-meshes, with no correction. The electrons' responses are plain r²SCAN's. The spectrum is of independent electrons on a finer mesh, with the empty bands raised by HSE06's shift. Tauc's line is fitted where α is 30,000 to 200,000 per cm, and no gap is given where it ends well below the cells' lowest transitions. The index is at 633 nm, from ε∞ in a finite field, with that spectrum's dispersion.", "check_against_measurements": {"summary": "Against measurements on dense films and bulk glasses of oxides and oxynitrides, this method's mean error, and its root-mean-square error in a change, were: density 1% low and 5% (45 cases); Young's modulus 18% low and 21% (29 cases); index 1% high and 3% (34 cases); dielectric constant κ 3% low and 37% (76 cases); Tauc gap 13% low and 23% (31 cases, and 1 with no value). Over amorphous materials of all sorts, they were 1% high and 2% for 50 bond lengths, and 1% high and 13% for 53 coordination numbers. No formation energy or thermal conductivity was compared.", "properties": {"density": {"bar": "met", "least_change_taken_as_resolved": "12%"}, "Young's modulus": {"bar": "missed, with an error in a change of 21% (23% among films), against a bar of 11% and 64% for predicting no change", "least_change_taken_as_resolved": "26%"}, "refractive index": {"bar": "missed, with an error in a change of 4.1% among films, against a bar of 3.5% and 19% for predicting no change", "least_change_taken_as_resolved": "7%"}, "dielectric constant κ": {"bar": "missed, with an error in a change of 37% (45% among films), against a bar of 15% and 90% for predicting no change", "least_change_taken_as_resolved": "57%"}, "Tauc gap": {"bar": "missed, with an error in a change of 23%, against a bar of 9% and 39% for predicting no change", "least_change_taken_as_resolved": "26%"}, "mean bond length": {"bar": "missed, with an error in a change of 2.7% among films, against a bar of 2% and 22% for predicting no change", "least_change_taken_as_resolved": "4%"}, "mean coordination number": {"bar": "missed, with an error in a change of 13% (15% among films), against a bar of 10% and 69% for predicting no change", "least_change_taken_as_resolved": "17%"}}}, "atoms_in_the_cell": {"Al": 12, "Hf": 20, "N": 28, "O": 34, "Zr": 9}, "density_g_per_cm3": 7.343, "youngs_modulus_gpa": 156.958, "mean_coordination": 5.439, "mean_bond_length_angstrom": 2.077, "formation_energy_ev_per_atom": -2.616, "bulk_modulus_gpa": 135.1, "shear_modulus_gpa": 60.074, "failures": [], "structure_from_the_learned_potential": {"cubic_cell_side_angstrom": 10.871, "positions_angstrom": {"Al": [[4.294, 9.291, 8.33], [2.329, 9.083, 3.657], [3.74, 6.318, 9.748], [2.117, 3.378, 6.369], [9.758, 4.652, 4.782], [4.868, 10.197, 5.13], [10.164, 9.071, 4.546], [2.433, 6.967, 1.594], [2.792, 9.857, 0.604], [7.679, 9.673, 7.947], [8.261, 1.61, 7.02], [0.925, 9.043, 7.171]], "Hf": [[9.002, 5.377, 10.388], [10.284, 1.721, 4.509], [2.54, 2.433, 9.169], [7.709, 3.716, 2.842], [5.346, 1.835, 6.367], [3.722, 3.931, 1.201], [6.515, 7.072, 8.385], [7.021, 4.432, 6.358], [9.746, 6.868, 7.304], [10.088, 3.756, 7.667], [5.821, 3.578, 9.362], [9.897, 6.644, 2.208], [5.246, 8.682, 2.407], [7.859, 9.275, 0.33], [1.144, 4.968, 9.87], [4.075, 5.773, 7.052], [6.244, 5.976, 1.091], [10.697, 10.683, 1.617], [7.355, 0.016, 3.515], [1.289, 6.333, 5.123]], "N": [[4.856, 5.166, 10.675], [10.493, 6.269, 9.127], [2.199, 6.762, 10.608], [2.793, 4.943, 5.616], [5.79, 4.121, 2.251], [1.869, 3.386, 0.16], [3.232, 5.53, 2.357], [0.096, 8.029, 5.926], [5.766, 5.079, 7.927], [3.21, 8.681, 1.987], [6.784, 2.628, 7.545], [1.17, 3.473, 8.05], [6.163, 10.528, 1.719], [3.116, 10.532, 4.567], [9.233, 2.825, 5.977], [6.136, 9.158, 4.296], [1.425, 1.972, 5.255], [5.827, 6.756, 3.021], [8.628, 10.218, 9.539], [4.356, 7.398, 8.342], [7.973, 5.134, 4.531], [0.542, 1.428, 2.617], [9.336, 7.926, 0.611], [10.678, 5.243, 0.805], [7.928, 7.918, 7.098], [3.499, 2.268, 7.204], [10.444, 1.179, 0.044], [10.673, 5.257, 6.291]], "O": [[0.406, 10.731, 6.909], [5.589, 6.209, 5.636], [7.906, 1.893, 3.642], [5.722, 0.825, 4.657], [2.661, 7.654, 4.578], [3.242, 0.548, 1.379], [0.775, 7.537, 1.836], [8.766, 2.834, 1.265], [1.847, 0.663, 8.895], [4.315, 2.47, 10.336], [4.643, 10.612, 6.886], [8.177, 5.488, 1.582], [10.039, 3.474, 3.435], [8.461, 5.173, 7.766], [3.006, 5.049, 8.689], [8.73, 10.407, 1.839], [6.142, 9.177, 8.716], [9.974, 3.652, 9.79], [6.142, 8.062, 0.739], [7.595, 0.058, 6.746], [0.621, 9.583, 3.424], [5.48, 3.551, 5.292], [7.352, 6.597, 10.079], [3.983, 10.003, 10.099], [0.083, 8.841, 8.697], [6.596, 1.454, 10.175], [1.065, 9.767, 0.192], [7.507, 3.91, 10.214], [8.959, 7.944, 3.779], [2.615, 9.334, 7.454], [9.34, 10.685, 4.482], [9.457, 1.662, 8.339], [10.861, 5.795, 3.774], [3.516, 2.948, 3.034]], "Zr": [[10.856, 3.064, 1.257], [10.666, 0.069, 9.11], [2.481, 1.36, 3.384], [0.289, 7.797, 10.52], [2.395, 0.463, 6.612], [5.075, 0.588, 0.273], [7.093, 7.262, 4.592], [4.603, 5.068, 3.836], [8.558, 1.963, 10.301]]}}, "structure_relaxed_by_dft": {"cubic_cell_side_angstrom": 10.852, "positions_angstrom": {"Al": [[4.283, 9.279, 8.325], [2.324, 9.072, 3.655], [3.735, 6.323, 9.738], [2.131, 3.362, 6.363], [9.752, 4.63, 4.787], [4.864, 10.175, 5.119], [10.151, 9.05, 4.533], [2.417, 6.959, 1.598], [2.776, 9.863, 0.588], [7.648, 9.667, 7.904], [8.253, 1.63, 7.007], [0.922, 9.022, 7.139]], "Hf": [[8.994, 5.367, 10.375], [10.237, 1.708, 4.473], [2.549, 2.414, 9.162], [7.707, 3.706, 2.842], [5.368, 1.798, 6.368], [3.703, 3.919, 1.204], [6.516, 7.058, 8.381], [7.025, 4.412, 6.354], [9.743, 6.869, 7.295], [10.079, 3.756, 7.674], [5.808, 3.573, 9.358], [9.864, 6.636, 2.227], [5.215, 8.648, 2.422], [7.81, 9.233, 0.293], [1.163, 4.965, 9.845], [4.074, 5.77, 7.05], [6.255, 5.959, 1.082], [10.66, 10.634, 1.609], [7.344, 0.0, 3.505], [1.298, 6.303, 5.095]], "N": [[4.842, 5.172, 10.662], [10.498, 6.243, 9.111], [2.188, 6.753, 10.593], [2.809, 4.919, 5.603], [5.786, 4.11, 2.233], [1.864, 3.37, 0.157], [3.194, 5.518, 2.369], [0.107, 8.003, 5.893], [5.776, 5.086, 7.922], [3.182, 8.682, 1.975], [6.786, 2.639, 7.554], [1.182, 3.474, 8.042], [6.147, 10.49, 1.711], [3.111, 10.522, 4.558], [9.207, 2.859, 5.965], [6.137, 9.146, 4.285], [1.422, 1.969, 5.239], [5.819, 6.737, 3.017], [8.611, 10.193, 9.501], [4.354, 7.396, 8.326], [7.977, 5.139, 4.52], [0.521, 1.408, 2.617], [9.325, 7.93, 0.625], [10.659, 5.221, 0.809], [7.9, 7.911, 7.057], [3.508, 2.242, 7.191], [10.419, 1.155, 0.042], [10.666, 5.264, 6.288]], "O": [[0.397, 10.707, 6.878], [5.574, 6.171, 5.619], [7.918, 1.876, 3.64], [5.706, 0.822, 4.634], [2.68, 7.638, 4.567], [3.216, 0.57, 1.375], [0.761, 7.512, 1.838], [8.741, 2.827, 1.262], [1.842, 0.652, 8.866], [4.293, 2.491, 10.342], [4.64, 10.572, 6.883], [8.183, 5.476, 1.59], [10.009, 3.471, 3.42], [8.447, 5.198, 7.769], [3.029, 5.034, 8.68], [8.69, 10.386, 1.797], [6.142, 9.166, 8.73], [9.954, 3.635, 9.781], [6.101, 8.041, 0.741], [7.537, 0.098, 6.724], [0.619, 9.563, 3.411], [5.496, 3.52, 5.295], [7.372, 6.636, 10.079], [3.964, 10.002, 10.066], [0.059, 8.797, 8.648], [6.559, 1.486, 10.148], [1.057, 9.756, 0.166], [7.481, 3.936, 10.216], [8.94, 7.937, 3.77], [2.606, 9.302, 7.438], [9.319, 10.654, 4.466], [9.444, 1.661, 8.323], [0.0, 5.762, 3.755], [3.526, 2.974, 3.052]], "Zr": [[10.841, 3.064, 1.247], [10.641, 0.057, 9.071], [2.471, 1.376, 3.388], [0.285, 7.793, 10.504], [2.393, 0.45, 6.593], [5.069, 0.589, 0.285], [7.079, 7.242, 4.602], [4.577, 5.034, 3.846], [8.536, 1.959, 10.29]]}}, "run_times": ["melt and quench on the learned potential PET-MAD-S 1.6 (with VASP's single points, to correct its pressure), 6 runs (101 to 103 atoms): 3,664 to 6,829 s each on 4 vCPUs (AMD EPYC, Intel Xeon).", "r²SCAN+rVV10 relaxation in VASP, 6 runs (101 to 103 atoms): 317 to 1,839 s each on 16 vCPUs (AMD EPYC, Intel Xeon).", "r²SCAN response to a field in VASP, 4 runs (101 to 103 atoms): 1,100 to 1,935 s each on 16 vCPUs (AMD EPYC, Intel Xeon).", "r²SCAN+rVV10 force constants in VASP, 4 runs (101 to 103 atoms): 499 to 764 s each on 16 vCPUs (AMD EPYC, Intel Xeon).", "r²SCAN+rVV10 elastic constants in VASP, 6 runs (101 to 103 atoms): 831 to 1,487 s each on 16 vCPUs (AMD EPYC, Intel Xeon).", "HSE06 levels in VASP, 4 runs (101 to 103 atoms): 164 to 308 s each on 16 vCPUs (AMD EPYC, Intel Xeon).", "r²SCAN optical spectrum in VASP, 4 runs (101 to 103 atoms): 614 to 989 s each on 16 vCPUs (AMD EPYC, Intel Xeon)."]}